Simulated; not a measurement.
{"formula": "Mn2SnF8", "space_group": "C2/m", "property": "infrared spectrum", "method": {"name": "r²SCAN+U (U = 1.7 eV on Mn), from the harmonic vibrations at Γ and the Born charges, with those charges from Berry phases, and with the electronic permittivity in HSE06", "program": "dft", "known_error": "In our tests of r²SCAN on 200 measured infrared and Raman lines of 41 crystals, half of the frequencies were within 1.6% and nine in ten within 7%, soft ones worst, but no intensity was compared with a measurement; none of those tests was on a magnet."}, "notes": ["In our tests HSE06's electronic permittivity was 5% below the measured one in MnO, and 7 to 25% below PBEsol+U's in four oxides.", "By symmetry, the optical modes are 9Ag + 6Bg, seen in Raman spectra alone; and 6Au + 9Bu, seen in infrared spectra alone.", "Only a few kinds of bond are examined in naming a mode's motion, so it may also stretch others.", "The magnetic order has less symmetry than the atoms, and the modes are averaged over its domains, so any splitting that it causes is left out.", "The lines are at their harmonic, transverse frequencies. Stability away from Γ wasn't calculated. Intensities are areas, averaged over directions and for a mole of the formula as it's written. A relative one has the largest as 100, and is null where symmetry forbids the line. Brackets give the direction of the field that is absorbed. Only the main shares of the kinetic energy are given.", "The values leave out spin–orbit coupling.", "The remaining notes are on the crystal's structure and ground state.", "In our tests on five chlorides and bromides, the gap in r²SCAN with a U was up to 1.5 eV too narrow. We have tested no fluoride, whose gap may be several eV too narrow.", "r²SCAN+U can choose the wrong magnetic order, or give one to a crystal that really has none."], "structure": {"cell": {"a": 9.193, "b": 7.054, "c": 4.43, "beta": 104.09}, "sites": [["Mn", "4i", 0.3584, 0, 0.6703], ["Sn", "2a", 0, 0, 0], ["F", "4i", 0.1388, 0, 0.7296], ["F", "4i", 0.4075, 0, 0.2171], ["F", "8j", 0.1289, 0.1998, 0.2443]], "relaxed_in": "r²SCAN+U (U = 1.7 eV on Mn)", "starting_structure": "a calculated one from the Alexandria database"}, "values": {"infrared_active_lines": 15, "strongest_line_cm-1": 522, "its_intensity_km_per_mol": 476, "total_intensity_km_per_mol": 2705, "highest_polar_longitudinal_frequency_cm-1": 660, "lines": [{"frequency_cm-1": 76, "symmetry": "Bu (⊥ b)", "relative_intensity": 28, "raman_active": false, "kinetic_energy": "Mn 56%, F 29%"}, {"frequency_cm-1": 89, "symmetry": "Bg", "relative_intensity": null, "raman_active": true, "kinetic_energy": "F 80%, Mn 20%"}, {"frequency_cm-1": 110, "symmetry": "Ag", "relative_intensity": null, "raman_active": true, "kinetic_energy": "F 62%, Mn 38%"}, {"frequency_cm-1": 113, "symmetry": "Ag", "relative_intensity": null, "raman_active": true, "kinetic_energy": "Mn 62%, F 38%"}, {"frequency_cm-1": 122, "symmetry": "Au (∥ b)", "relative_intensity": 3, "raman_active": false, "kinetic_energy": "F 83%"}, {"frequency_cm-1": 135, "symmetry": "Bg", "relative_intensity": null, "raman_active": true, "kinetic_energy": "F 87%"}, {"frequency_cm-1": 139, "symmetry": "Bu (⊥ b)", "relative_intensity": 40, "raman_active": false, "kinetic_energy": "F 61%, Mn 26%"}, {"frequency_cm-1": 167, "symmetry": "Au (∥ b)", "relative_intensity": 65, "raman_active": false, "kinetic_energy": "F 74%, Mn 17%"}, {"frequency_cm-1": 173, "symmetry": "Bg", "relative_intensity": null, "raman_active": true, "kinetic_energy": "F 76%, Mn 24%"}, {"frequency_cm-1": 196, "symmetry": "Bu (⊥ b)", "relative_intensity": 65, "raman_active": false, "kinetic_energy": "F 72%, Sn 15%", "motion": "stretches Mn–F"}, {"frequency_cm-1": 209, "symmetry": "Au (∥ b)", "relative_intensity": 8, "raman_active": false, "kinetic_energy": "F 80%"}, {"frequency_cm-1": 214, "symmetry": "Ag", "relative_intensity": null, "raman_active": true, "kinetic_energy": "F 52%, Mn 48%"}, {"frequency_cm-1": 226, "symmetry": "Bg", "relative_intensity": null, "raman_active": true, "kinetic_energy": "F 96%"}, {"frequency_cm-1": 230, "symmetry": "Bu (⊥ b)", "relative_intensity": 16, "raman_active": false, "kinetic_energy": "F 67%, Sn 29%"}, {"frequency_cm-1": 250, "symmetry": "Bu (⊥ b)", "relative_intensity": 39, "raman_active": false, "kinetic_energy": "F 56%, Sn 25%, Mn 19%", "motion": "stretches Mn–F"}, {"frequency_cm-1": 256, "symmetry": "Ag", "relative_intensity": null, "raman_active": true, "kinetic_energy": "F 68%, Mn 32%"}, {"frequency_cm-1": 260, "symmetry": "Au (∥ b)", "relative_intensity": 6, "raman_active": false, "kinetic_energy": "F 46%, Mn 31%, Sn 23%"}, {"frequency_cm-1": 261, "symmetry": "Bu (⊥ b)", "relative_intensity": 26, "raman_active": false, "kinetic_energy": "F 91%"}, {"frequency_cm-1": 267, "symmetry": "Bg", "relative_intensity": null, "raman_active": true, "kinetic_energy": "F 61%, Mn 39%", "motion": "stretches Mn–F"}, {"frequency_cm-1": 269, "symmetry": "Au (∥ b)", "relative_intensity": 9, "raman_active": false, "kinetic_energy": "F 95%"}, {"frequency_cm-1": 292, "symmetry": "Ag", "relative_intensity": null, "raman_active": true, "kinetic_energy": "F 96%", "motion": "stretches Mn–F"}, {"frequency_cm-1": 325, "symmetry": "Ag", "relative_intensity": null, "raman_active": true, "kinetic_energy": "F 99%", "motion": "stretches Mn–F"}, {"frequency_cm-1": 368, "symmetry": "Ag", "relative_intensity": null, "raman_active": true, "kinetic_energy": "F 85%", "motion": "stretches Mn–F"}, {"frequency_cm-1": 378, "symmetry": "Bu (⊥ b)", "relative_intensity": 33, "raman_active": false, "kinetic_energy": "F 73%, Mn 21%", "motion": "stretches Mn–F"}, {"frequency_cm-1": 471, "symmetry": "Bg", "relative_intensity": null, "raman_active": true, "kinetic_energy": "F 100%", "motion": "stretches Sn–F and Mn–F"}, {"frequency_cm-1": 482, "symmetry": "Ag", "relative_intensity": null, "raman_active": true, "kinetic_energy": "F 100%", "motion": "stretches Sn–F and Mn–F"}, {"frequency_cm-1": 522, "symmetry": "Au (∥ b)", "relative_intensity": 100, "raman_active": false, "kinetic_energy": "F 81%, Sn 18%", "motion": "stretches Sn–F"}, {"frequency_cm-1": 529, "symmetry": "Bu (⊥ b)", "relative_intensity": 58, "raman_active": false, "kinetic_energy": "F 84%, Sn 16%", "motion": "stretches Sn–F"}, {"frequency_cm-1": 599, "symmetry": "Ag", "relative_intensity": null, "raman_active": true, "kinetic_energy": "F 99%", "motion": "stretches Sn–F and Mn–F"}, {"frequency_cm-1": 601, "symmetry": "Bu (⊥ b)", "relative_intensity": 73, "raman_active": false, "kinetic_energy": "F 85%, Sn 15%", "motion": "stretches Sn–F"}]}, "ground_state": {"method": "r²SCAN+U", "program": "dft", "energy_above_hull_meV_per_atom": 44, "magnetic_order": "antiferromagnetic"}, "notes_on_the_results": {"notes": ["The Born charges, as means over directions and each element's atoms, are 2.45 for Mn, 3.89 for Sn and −1.10 for F. A line's dipole needn't follow from the mean Born charges, since their principal values run from −1.69 to −0.66 for F."]}, "run_times": {"this_property": ["r²SCAN+U finite-difference Γ-point phonons with their ground state (22 atoms, 60 k-points, spin-polarised): 18 min on 16 vCPUs (Intel Xeon).", "r²SCAN+U single point with Berry-phase polarisation, 34 runs (22 atoms, 100 k-points, spin-polarised): 25 to 80 s each on 16 vCPUs, summing to 31 min.", "HSE06 single point (22 atoms, 18 k-points, spin-polarised): 24 s on 16 vCPUs (Intel Xeon).", "HSE06 DFPT permittivity and Born charges with their ground state (22 atoms, 18 k-points, further k-points of its own for the field's response, spin-polarised): 8.2 min on 32 vCPUs (Intel Xeon).", "Together these used 18 vCPU-hours."]}}